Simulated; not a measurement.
{"formula": "C8H8Cl2CuNO2", "space_group": "P-1", "property": "orbital make-up of the electronic states", "method": {"name": "r²SCAN+rVV10, with Löwdin's projections of the states", "program": "our DFT code", "known_error": "In our tests on 61 crystals, our DFT code and VASP agreed within 0.05 eV on a centre and 1 point on a share nine times in ten, but another choice of orbitals often changes a share by 10 to 60% of itself, and typically moves a centre by 0.1 eV, or by 0.3 for an early metal's d and 0.7 for a metal's p."}, "notes": ["Our DFT code projects the states on free atoms' orbitals, made orthogonal by Löwdin's method, and our own script averages over energy, so counts and shares are approximate.", "A shell's centre is the mean energy of the middle 80% of its filled states, over all its element's atoms, and its marks are the means around their 10% and 90% points. Its count includes its share of the bonds, so a formally empty shell has one too.", "Energies are from the valence-band top, and states are counted down to −12 eV. A shell may have gaps between its marks, so its centre is a mean and needn't be a level. Weight in a distant band can pull a mark far out, and the centre too.", "The shares of the highest filled and the lowest empty state are means over any states that are degenerate with them. Those within 0.3 eV can differ, since a flatter band nearby can outweigh that state.", "The rest of the states lies in shells that aren't named, such as most elements' outer s, or in no orbital, as between the atoms. Most metals' empty p shells aren't projected on, so their neighbours' counts and shares take in part of that weight.", "The remaining notes are on the crystal's structure and ground state.", "r²SCAN binds monovalent Cu in halides too weakly against divalent Cu and the metal, by 0.3 to 0.5 eV for each Cu atom in our tests against measurement. So it makes the real CuCl, CuBr and CuI unstable, and halides with less Cu too stable.", "r²SCAN+rVV10 puts Cu's and Ag's filled d levels too high, so such a compound's gap is typically 0.6 to 1.1 eV too narrow, and can close."], "caution": "Some of these results are doubtful; see the notes after them.", "structure": {"cell": {"a": 7.126, "b": 8.702, "c": 8.615, "alpha": 77.58, "beta": 73.32, "gamma": 70.23}, "sites": [["N", "2i", 0.0536, 0.306, 0.3152], ["H", "2i", 0.0152, 0.043, 0.8401], ["H", "2i", 0.0805, 0.4013, 0.35], ["H", "2i", 0.1596, 0.3982, 0.7491], ["H", "2i", 0.2106, 0.7528, 0.918], ["H", "2i", 0.224, 0.8976, 0.3419], ["H", "2i", 0.2654, 0.1377, 0.4349], ["H", "2i", 0.3416, 0.482, 0.995], ["H", "2i", 0.4378, 0.9436, 0.9242], ["Cu", "2i", 0.5017, 0.5351, 0.3117], ["C", "2i", 0.005, 0.0576, 0.2025], ["C", "2i", 0.081, 0.654, 0.781], ["C", "2i", 0.1038, 0.7813, 0.8413], ["C", "2i", 0.1389, 0.0226, 0.3045], ["C", "2i", 0.1619, 0.1512, 0.3589], ["C", "2i", 0.1973, 0.4817, 0.8041], ["C", "2i", 0.3245, 0.4118, 0.9126], ["C", "2i", 0.3987, 0.2313, 0.9487], ["O", "2i", 0.3548, 0.1364, 0.8868], ["O", "2i", 0.4844, 0.8186, 0.9453], ["Cl", "2i", 0.1805, 0.6259, 0.2806], ["Cl", "2i", 0.494, 0.7049, 0.5123]], "relaxed_in": "r²SCAN+rVV10", "starting_structure": "a measured one from the Crystallography Open Database"}, "values": {"filled_shells": {"N 2p": {"electrons_per_atom": 3.2, "centre_eV": -7.13, "lower_mark_eV": -11.1, "upper_mark_eV": -3.1}, "H 1s": {"electrons_per_atom": 0.6, "centre_eV": -6.8, "lower_mark_eV": -10.2, "upper_mark_eV": -4.3}, "Cu 3d": {"electrons_per_atom": 9.6, "centre_eV": -1.48, "lower_mark_eV": -3.2, "upper_mark_eV": -0.3}, "C 2p": {"electrons_per_atom": 2.6, "centre_eV": -5.77, "lower_mark_eV": -9.3, "upper_mark_eV": -2.3}, "O 2p": {"electrons_per_atom": 4.6, "centre_eV": -4.82, "lower_mark_eV": -9.0, "upper_mark_eV": -2.1}, "Cl 3p": {"electrons_per_atom": 5.7, "centre_eV": -2.23, "lower_mark_eV": -3.7, "upper_mark_eV": -0.5}}, "shares_within_0.3_eV_of_the_valence_band_top_percent": {"Cu 3d": 57, "Cl 3p": 34, "C 2p": 5, "O 2p": 2, "the rest": 2}, "shares_within_0.3_eV_of_the_conduction_band_bottom_percent": {"C 2p": 62, "Cu 3d": 12, "N 2p": 10, "O 2p": 8, "Cl 3p": 5, "the rest": 3}, "shares_of_the_highest_filled_state_percent": {"Cu 3d": 57, "Cl 3p": 34, "C 2p": 6, "O 2p": 1, "the rest": 2}, "shares_of_the_lowest_empty_state_percent": {"C 2p": 62, "Cu 3d": 13, "N 2p": 10, "O 2p": 7, "Cl 3p": 5, "the rest": 3}}, "ground_state": {"method": "r²SCAN+rVV10", "program": "our DFT code", "energy_above_hull_meV_per_atom": 184, "magnetic_order": "none"}, "notes_on_the_results": {"notes": ["What a shell has below the lowest energy that is counted, as in the 2s bands of N, O and F, is left out, so its count can be short. That limit may run through a band here, so the marks and centres of N 2p and H 1s may depend on it."]}, "run_times": {"this_property": ["Our DFT code, r²SCAN+rVV10 single point with density of states (44 atoms, 36 k-points, 441-point k-mesh for the density of states): 74 s on 16 vCPUs (AMD EPYC)."]}}